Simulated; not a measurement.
{"formula": "KTlO", "space_group": "C2/m", "property": "surface energy and band edges", "of": {"face": "(1 0 0)", "termination": "K, with Tl at 0.10 Å beneath it as cut"}, "method": {"name": "r²SCAN on a slab, with HSE06 for the band edges that are marked so", "program": "dft", "known_error": "In our tests on ten faces, ionisation energies were on average 0.4 eV off in HSE06 and 0.8 in r²SCAN, and up to 1.1 and 1.7 too low (MgO), and seven faces' affinities 0.3 and 0.4 eV off on average, and up to 0.9 and 1.2; the surface energy is untested."}, "notes": ["Layers, chains or molecules can stay where the learned potential left them, with forces under the limit, so the outer atoms' moves are unsure.", "The cut breaks no bond between nearest neighbours.", "The slab is bare and stoichiometric. A learned potential (PET-OMat) chose its cut and starting positions, from which r²SCAN relaxed it, with its middle held. A reconstruction may have been missed.", "The remaining notes are on the crystal's structure and ground state.", "The gap in r²SCAN is typically 20 to 30% too narrow, by our tests."], "structure": {"cell": {"a": 12.985, "b": 3.622, "c": 6.254, "beta": 106.86}, "sites": [["K", "4i", 0.1299, 0, 0.3473], ["Tl", "4i", 0.3621, 0, 0.1519], ["O", "4i", 0.2503, 0, 0.7837]], "relaxed_in": "r²SCAN", "starting_structure": "a measured one from the Crystallography Open Database", "slab": {"atoms": 24, "thickness_A": 24.9, "surface_cell": {"a": 3.62, "b": 6.25, "gamma": 90.0}}}, "values": {"surface_energy_J_per_m2": 0.17, "cleavage_energy_meV_per_A2": 21.0, "ionisation_energy_eV": 3.6, "electron_affinity_eV": 2.1, "ionisation_energy_hse06_eV": 3.83, "electron_affinity_hse06_eV": 1.97, "gap_at_face_eV": 1.5, "tensile_surface_stress_averaged_over_directions_N_per_m": 0.1, "outer_atoms_move_out_from_slab_middle_A": {"K": -0.04}}, "ground_state": {"method": "r²SCAN", "program": "dft", "energy_above_hull_meV_per_atom": 0, "magnetic_order": "none"}, "notes_on_the_results": {"notes": ["The values leave out spin–orbit coupling, which takes the crystal's gap from 1.50 to 1.48 eV, and can move both band edges."]}, "run_times": {"this_property": ["The learned potential PET-OMat, first guess at the structure, which DFT may not use (6 atoms): 10 s on 4 vCPUs (Intel Xeon).", "The learned potential PET-OMat, screening and relaxations of candidate slabs, 3 runs (at most 128 atoms): from 46 s (1 face) to 2.5 min (15 faces) on 16 vCPUs (Intel Xeon), summing to 4.2 min.", "r²SCAN relaxation in a fixed cell, 8 runs (cell with vacuum): from 6 s (18 atoms, 15 k-points, 6 steps) to 37 s (42 atoms, 9 k-points, 4 steps) on 16 vCPUs, summing to 2.3 min.", "r²SCAN single point, 13 runs: from 6 s (6 atoms, 81 k-points) to 41 s (24 atoms, 18 k-points, cell with vacuum) on 4 vCPUs (Intel Xeon), summing to 5.2 min.", "r²SCAN single point, 2 runs (9 k-points, cell with vacuum): 11 s (30 atoms) and 26 s (42 atoms) on 16 vCPUs (Intel Xeon).", "r²SCAN single point with band energies, 4 runs (cell with vacuum): from 16 s (24 atoms, 24 k-points, bands at 26 k-points) to 37 s (42 atoms, 9 k-points, bands at 20 k-points) on 16 vCPUs (Intel Xeon), summing to 1.8 min.", "r²SCAN single point with band energies, 2 runs (6 atoms, bands at 1 k-point): 8 s (72 k-points) and 10 s (135 k-points) on 4 vCPUs (Intel Xeon).", "HSE06 single point with band energies (6 atoms, 135 k-points, bands at 4 k-points): 8 s on 16 vCPUs (AMD EPYC).", "HSE06 single point, 4 runs (cell with vacuum): from 12 s (18 atoms, 8 k-points) to 32 s (30 atoms, 4 k-points) on 16 vCPUs, summing to 1.8 min.", "Together these used 3.3 vCPU-hours.", "These runs were for 4 cuts of its faces together."]}}